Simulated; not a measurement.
{"formula": "Cu9Ta16O48", "space_group": "Fmmm", "property": "band gap", "method": {"name": "HSE06, without phonons or spin–orbit coupling", "program": "dft", "known_error": "In our tests HSE06 and r²SCAN disagreed on which magnets are half-metals, as on Co₂MnSi and Co₂FeSi, and we have no test of one spin's gap against measurement."}, "notes": ["HSE06 exaggerates a metal's splitting of the spins, and can make a half-metal of one that really has no such gap, or no moments.", "The calculation keeps the crystal's symmetry, so it could miss a gap that needs orbitals or charges to order, or atoms to pair.", "The remaining notes are on the crystal's structure and ground state.", "r²SCAN binds monovalent Cu in oxides too weakly against divalent Cu and the metal, by about 0.1 eV for each Cu atom in our test against measurement. So it makes Cu₂O unstable against CuO and Cu, though the real one is stable.", "Without a U, r²SCAN can turn an insulating oxide or halide with moments into a metal.", "r²SCAN can give a metal moments that are too large, or that the real one lacks, and can choose the wrong order."], "caution": "Some of these results are doubtful; see the notes after them.", "structure": {"cell": {"a": 15.035, "b": 15.06, "c": 15.076}, "sites": [["Cu", "4a", 0, 0, 0], ["Cu", "8d", 0.25, 0, 0.25], ["Cu", "8f", 0.25, 0.25, 0.25], ["Cu", "8g", 0.2486, 0, 0], ["Cu", "8h", 0, 0.2504, 0], ["Ta", "32p", 0.122, 0.1233, 0.3755], ["Ta", "32p", 0.1239, 0.127, 0.1261], ["O", "16m", 0, 0.1461, 0.1521], ["O", "16m", 0, 0.1476, 0.347], ["O", "16n", 0.0944, 0, 0.0933], ["O", "16n", 0.0998, 0, 0.3979], ["O", "16o", 0.0971, 0.1598, 0], ["O", "16o", 0.0974, 0.3413, 0], ["O", "32p", 0.1558, 0.0929, 0.2494], ["O", "32p", 0.1585, 0.2498, 0.3452], ["O", "32p", 0.2494, 0.0951, 0.0908]], "relaxed_in": "r²SCAN", "starting_structure": "a calculated one from the Materials Project"}, "values": {"band_gap_eV": 0.0, "gap_of_one_spin_eV": 2.14, "sizes_of_the_largest_moments_within_atomic_spheres_μB": {"Cu": 0.75}}, "ground_state": {"method": "r²SCAN", "program": "dft", "energy_above_hull_meV_per_atom": 4, "band_gap_eV": 0.0, "band_gap_with_spin_orbit_eV": 0.0, "magnetic_order": "ferromagnetic", "kind_of_order_is_decided_in_this_method": false}, "notes_on_the_results": {"notes": ["It is a half-metal in HSE06: the majority spin has a gap of 2.14 eV, with the Fermi level about 1.9 eV above the gap's lower edge.", "The moments change markedly in HSE06: one on Cu is 0.75 μB and has turned over, against 0.56 μB in r²SCAN.", "In r²SCAN it is a half-metal too.", "HSE06's run for the gap ends with other moments than the ground state's: the net moment per formula unit goes from 7.00 to 5.00 μB and some moments are opposed to the others.", "The remaining notes are on the crystal's structure and ground state.", "The magnetic order is undecided, since the lowest states are too close to rank with confidence.", "The ground state's Fermi level lies about 0.4 eV above a gap of about 0.7 eV, with 2 electrons between them for every 73 atoms, and about 0.5 eV below a gap of about 0.9 eV, with 7 holes between them for every 73 atoms."]}, "run_times": {"this_property": ["HSE06 single point with band energies, 2 runs (73 atoms, 2×2×2 k-mesh, bands at 3 k-points, spin-polarised): 54 to 81 min each on 32 vCPUs (AMD EPYC).", "PBEsol+U single point (73 atoms, 4 k-points, spin-polarised): 4.0 min on 4 vCPUs (Intel Xeon Platinum 8488C).", "PBEsol+U search for the lowest filling of the orbitals (73 atoms, 4 k-points, spin-polarised, light settings): 3.2 min on 4 vCPUs (Intel Xeon 6975P-C).", "PBEsol+U single point (73 atoms, 4 k-points, spin-polarised): 31 s on 4 vCPUs (Intel Xeon 6975P-C).", "Together these used 72 vCPU-hours."]}}